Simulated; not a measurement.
{"formula": "La8CN3", "space_group": "C2/m", "property": "electric field gradients and quadrupole couplings", "method": {"name": "r²SCAN+rVV10", "program": "dft", "known_error": "In our tests on 74 crystals, none a known magnet or with a U, 83 quadrupole couplings lay typically 10% from the measured ones, but small ones can be far off, and in four salts with nearly degenerate d orbitals Fe's Mössbauer splittings were mostly 1.6 to 3 times too large."}, "notes": ["The gradients are for atoms at rest. Vzz is the tensor's principal value of largest size. A coupling is the size of eQVzz/h, for the isotope's tabulated quadrupole moment Q (Stone, IAEA, INDC(NDS)-0833, 2021). A site's number counts its element's sites in the structure's order.", "At La1, La2, La3 and C, a coarser mesh of k-points may change the gradient by up to a quarter, or by 0.04 × 10²¹ V/m² where it is small.", "The gradients are those of the magnetic state, whose order, uneven filling of the orbitals or slight distortion can give a site a gradient or an asymmetry that the structure's symmetry forbids. Where it makes a site's atoms differ, the largest is given. An NQR line leaves out the hyperfine field of that order, which would split it.", "The remaining notes are on the crystal's structure and ground state.", "r²SCAN+rVV10 can give a metal moments that are too large, or that the real one lacks, and can choose the wrong order."], "caution": "Some of these results are doubtful; see the notes after them.", "structure": {"cell": {"a": 12.826, "b": 7.423, "c": 8.193, "beta": 125.87}, "sites": [["La", "4i", 0.248, 0, 0.2137], ["La", "4i", 0.2537, 0, 0.7879], ["La", "8j", 0.003, 0.2523, 0.7855], ["C", "2a", 0, 0, 0], ["N", "2b", 0, 0.5, 0], ["N", "4e", 0.25, 0.25, 0]], "relaxed_in": "r²SCAN+rVV10", "starting_structure": "a calculated one from the Alexandria database"}, "values": {"sites": {"La1": {"Vzz_1e21_V_per_m2": -7.39, "asymmetry": 0.47, "isotope": "139La", "quadrupole_coupling_size_MHz": 36.8, "highest_NQR_line_MHz": 7.7}, "La2": {"Vzz_1e21_V_per_m2": -4.94, "asymmetry": 0.69, "isotope": "139La", "quadrupole_coupling_size_MHz": 24.6, "highest_NQR_line_MHz": 5.01}, "La3": {"Vzz_1e21_V_per_m2": 8.17, "asymmetry": 0.89, "isotope": "139La", "quadrupole_coupling_size_MHz": 40.7, "highest_NQR_line_MHz": 7.98}, "C": {"Vzz_1e21_V_per_m2": 0.12, "asymmetry": 0.4}, "N1": {"Vzz_1e21_V_per_m2": -0.26, "asymmetry": 0.28, "Vzz_axis": "along b", "isotope": "14N", "quadrupole_coupling_size_MHz": 0.126, "highest_NQR_line_MHz": 0.104}, "N2": {"Vzz_1e21_V_per_m2": 0.31, "asymmetry": 0.67, "Vzz_axis": "at 28° to its shortest bond (to La)", "isotope": "14N", "quadrupole_coupling_size_MHz": 0.155, "highest_NQR_line_MHz": 0.142}}}, "ground_state": {"method": "r²SCAN+rVV10", "program": "dft", "energy_above_hull_meV_per_atom": 17, "magnetic_order": "ferromagnetic", "kind_of_order_is_decided_in_this_method": false}, "notes_on_the_results": {"notes": ["By Löwdin's projections, N1's p orbital along the axis of Vzz holds 1.35 electrons, and the two across it 1.35 each on average; N2's p orbital along the axis of Vzz holds 1.34 electrons, and the two across it 1.35 each on average. These counts move charge from anions to cations, so they compare only between sites with like neighbours, and to about 0.03 electron. In our tests an imbalance of under 0.2 electron followed the gradient poorly.", "Where the asymmetry is near 1, Vzz's sign and axis say little."]}, "run_times": {"this_property": ["r²SCAN+rVV10 single point with electric field gradients, 2 runs (12 atoms, spin-polarised): 64 s (294 k-points) and 2.6 min (576 k-points) on 16 vCPUs (AMD EPYC).", "r²SCAN+rVV10 single point (12 atoms, 294 k-points, spin-polarised): 1.7 min on 16 vCPUs (AMD EPYC).", "Together these used 87 vCPU-minutes."]}}